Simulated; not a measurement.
{"fragment": "O", "formula": "O", "covered_by": "F*, 14 in the cell, or 13.6 a nm²", "face": "Ir(111)", "about": "Part of a network of reactions for the thermal atomic layer deposition of Ir on itself. The slab was cut from the crystal at rev-vdW-DF2's lattice (a = 3.859 Å), and is 11.1 Å thick, with its lowest 67% of atoms held. In rev-vdW-DF2's tests of this slab with Cl, CO and an adatom, a finer k-mesh than the energies' moved an energy of adsorption by up to 0.02 eV (1.0%), a wider cell (where the site was the same) by 0.05 eV (2.3%), and more held layers by 0.06 eV (2.9%), where the percentages are of those energies' mean size.", "method": "Plane-wave PAW DFT in our DFT code. rev-vdW-DF2 made the structures and vibrations, from starts that learned potentials proposed, and r²SCAN+rVV10, optB88-vdW and RPBE are single points on those structures. optB88-vdW is close kin to rev-vdW-DF2, so their agreement shows little. RPBE has no dispersion, so it binds large fragments too weakly, to the slab and to each other. A star marks what is adsorbed. Energies are electronic, with no zero-point energy unless they say so. PET-MAD ran with D3 dispersion. The slab is Ir96, with its lowest 64 atoms held, in a cell of 1.03 nm² by 27.5 Å, with a dipole correction. Its k-mesh is 2×2 shifted for structures and 3×3 shifted for energies, which are extrapolated from a Gaussian smearing of 0.2 eV. Each energy had a search for lower electronic states. rev-vdW-DF2's also tested for a magnet, and the other methods have spin only where it found one. In a bond or a structure the slab's atoms are marked (s) and the layer's (l), and z is from the slab's highest atom under the layer alone. Atoms count as bonded within 1.22 times the sum of their covalent radii plus 0.1 Å, and hollows of different stacking aren't told apart. Wavenumbers are with the slab held still, so by the reduced mass the stretch of a bond to one of its atoms is too low, by up to about half where that atom is much the lighter. The layer is held still too, so the stretch of a heavy atom's bond to one of its light atoms can be several times too low. The layer's copies are spectators, and whatever the equation names is added to them. Every structure has that same count, which stay whole on the slab but are arranged anew, and its energy is taken against the layer alone, as its own search arranged it, which needn't be the lowest way. What is added can squeeze the spectators into the rest of a small cell, which can cost more than on a wide face at this coverage. Only a metal atom that is added, bare or in a complex, may bond to spectators, and not if one of its ligands is their like. Any other bond to one counts as another species, and so as another step. Whether such a layer would form, or last at a process's temperature, isn't tested here.", "the_layer_alone_in_rev-vdW-DF2": {"copies_by_their_bonds": {"F to 1 Ir": 14}}, "known_errors": ["Against 9 binding energies of H, O and small molecules on Ru, Rh and Ir, derived from measurements, the mean absolute error was 0.33 eV (29% of the mean size) in rev-vdW-DF2, 0.49 (43%) in r²SCAN+rVV10, 0.33 (29%) in optB88-vdW and 0.29 (25%) in RPBE. In rev-vdW-DF2, all of them were too strong. RPBE's error is mostly that of NH₃ and two alkanes, which it binds too weakly or not at all. In rev-vdW-DF2, 7 differences between them of over 0.2 eV (0.61 on average) were 25% off, and 100% had the right sign. So rev-vdW-DF2 missed our pass mark (0.2 eV and 25%, with differences under 50% off and 85% right in sign). Trends between faces are barely tested. No measured case had a halogen, a precursor or a large ligand, or was on Mo or a compound.", "That check is of clean faces. Among spectators only two values were checked, water's binding among O on Ru and CO's barrier to burning among O on Rh (with 0.44 of a layer, against the measured 0.5), and the mean absolute error was 0.18 eV (20% of the mean size) in rev-vdW-DF2, 0.33 (37%) in r²SCAN+rVV10, 0.18 (21%) in optB88-vdW and 0.27 (30%) in RPBE. These are too few for a pass.", "A lower arrangement may exist. A fragment that is no step's reactant has seldom had such a start.", "Of 161 random states and tops on covered faces, a search twice as long from another seed found one lower by over 0.1 eV for 29 (18%), by 1.12 eV at most, and only a higher one for 25. It found one for 1 of the 2 that had none.", "In 14 random cases with no spin in the narrower cells, VASP's r²SCAN+rVV10 gave the saddles' heights over their two ends within 0.008 eV of this program's on average (1.0% of their mean size), and 0.04 eV at worst."], "search": "The learned potential PET-MAD relaxed 72 starts, and then 32 changes to the lowest. Some were set aside, as a spectator rose out of contact with the slab (6 starts); it bonded to a spectator (1 start). Another learned potential relaxed the lowest again. DFT relaxed 4 of the proposed structures.", "reaction": "H2O(g) → O* + H2(g)", "its_energy_eV": {"covered": {"rev-vdW-DF2": 1.38, "r²SCAN+rVV10": 1.48, "optB88-vdW": 1.35, "RPBE": 1.92, "range": "0.57 eV, 37% of their mean size (0.13 eV without RPBE)", "signs": "agree"}, "clean": {"rev-vdW-DF2": 0.44, "r²SCAN+rVV10": 0.42, "optB88-vdW": 0.4, "RPBE": 0.85}}, "rise_from_the_clean_face_eV": {"rev-vdW-DF2": 0.94, "r²SCAN+rVV10": 1.05, "optB88-vdW": 0.95, "RPBE": 1.07, "range": "0.13 eV, 13% of their mean size (0.11 eV without RPBE)", "signs": "agree"}, "in_rev-vdW-DF2": {"bonded": "O to 2 Ir", "bonded_on_the_clean_face": "O to 3 Ir", "bonds_to_the_slab_Å": {"O1–Ir(s)": [1.94, 1.94]}, "bader_charge_e": -0.58, "work_function_eV": {"the_layer_alone": 8.56, "with_it": 8.61}, "wavenumbers_cm-1": "324 331 585", "to_the_nearest_spectators_Å": ["O1–F(l) 2.49", "O1–F(l) 2.49", "O1–F(l) 3.58"], "structure_Å": "O1 0.00 0.00 1.48; Ir(s) -1.31 0.02 0.05; Ir(s) 1.31 0.02 0.05; F(l) 0.00 2.46 1.86; F(l) 0.00 -2.46 1.86; F(l) -2.69 -2.32 1.89"}, "run_times": ["a search for a fragment's layers with the learned potential PET-MAD (118 atoms): 2,085 s on 16 vCPUs (AMD EPYC).", "anneals by molecular dynamics, and relaxations with a learned potential, and not DFT (110 atoms): 94 s on one shared H100.", "relaxations with a learned potential, and not DFT, 2 runs (110 to 111 atoms): 1 s each on one shared H100.", "rev-vdW-DF2 relaxation of a slab in our DFT code, 8 runs (110 to 111 atoms): 66 to 1,513 s each on 16 vCPUs (AMD EPYC, Intel Xeon).", "rev-vdW-DF2 single point on a slab in our DFT code, with a search for lower electronic states, 4 runs (110 to 111 atoms): 64 to 1,445 s each on 16 vCPUs (AMD EPYC, Intel Xeon).", "a search for a fragment's poses with the learned potential PET-MAD (97 atoms): 48 s on 16 vCPUs (AMD EPYC).", "a search for a fragment's poses among spectators with the learned potential PET-MAD (111 atoms): 515 s on 16 vCPUs (Intel Xeon).", "r²SCAN+rVV10 single point on a slab in our DFT code, with a search for lower electronic states, 2 runs (110 to 111 atoms): 309 to 563 s each on 16 vCPUs (AMD EPYC, Intel Xeon).", "optB88-vdW single point on a slab in our DFT code, with a search for lower electronic states, 2 runs (110 to 111 atoms): 61 to 66 s each on 16 vCPUs (AMD EPYC).", "RPBE single point on a slab in our DFT code, with a search for lower electronic states, 2 runs (110 to 111 atoms): 54 to 121 s each on 16 vCPUs (AMD EPYC, Intel Xeon).", "rev-vdW-DF2 force constants of an adsorbate by finite differences in our DFT code (111 atoms): 198 s on 16 vCPUs (AMD EPYC)."]}